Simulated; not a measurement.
{"formula": "MgAg6Al6", "space_group": "P6/mmm", "property": "optical response and colour of a metal", "method": {"name": "r²SCAN", "program": "dft", "known_error": "In our tests on 21 metals, its reflectance near 633 nm missed the measured one by 4 percentage points in the median, but by 19 to 28 in copper, TiN and AuAl₂, and in an earlier test by 38 in VN."}, "notes": ["The spectrum is that of independent particles, without local fields or spin–orbit coupling. The free electrons' damping isn't calculated, but taken as 0.1 eV. The transitions between bands are smeared by 0.1 eV, and their lifetimes, which would smooth peaks and dips, are left out.", "A reflectance is a flat surface's at normal incidence, and the colour is that of its mirror reflection in daylight. They and ε are means over polarisations. The film is free-standing and has that mean ε, and the sunlight is AM1.5G. The sphere is far smaller than the wavelength, and a value for a range is a mean over photon energy. The dip is the lowest clear local minimum from 390 to 750 nm, and its place is only rough.", "r²SCAN puts the filled d bands of Ag too high, so any transitions from them begin too low, in a true metal by some tenths of an eV.", "The lowest plasmon is taken as the first energy at which ε₁ rises through zero with an ε₂ under 2, or under 5 if that zero is sharp. The strongest peak of energy loss can lie far higher. Over 8 eV ε₁ often grazes zero, so the plasmon can be many eV wide, and another zero could have counted. Its energy hasn't been tested against measurement."], "values": {"unscreened_plasma_energy_of_free_electrons_eV": 4.9, "least_unscreened_plasma_energy_over_polarisations_eV": 4.8, "polarisation_of_plasmon_and_onset": "none, as they are those of the mean ε", "lowest_plasmon_eV": 11.89, "interband_onset_eV": null, "reflectance_percent": {"450 nm": 72, "550 nm": 72, "633 nm": 69, "650 nm": 68}, "permittivity_at_633_nm": {"ε1": -16, "ε2": 26}, "dip_in_reflectance": {"wavelength_nm": 700, "reflectance_percent": 68}, "interband_ε2": {"0.5 eV": 72, "0.75 eV": 99, "1 eV": 67, "1.25 eV": 44, "1.5 eV": 39, "2 eV": 24, "3 eV": 12, "5 eV": 3.2}, "plasmonic_quality_−ε1/ε2_at_633_nm": 0.63, "colour_CIELAB": {"L*": 87, "a*": -2, "b*": -1, "C*": 2}, "sunlight_absorbed_by_an_opaque_piece_percent": 28, "daylight_through_a_10_nm_film_percent": 16, "width_of_hyperbolic_range_eV": 0.0, "absorption_of_a_small_sphere_in_water_um2_per_um3": {"400 to 700 nm": 9.4, "700 to 1350 nm": 3.3}, "mean_interband_ε2_from_800_to_2500_nm": 66}, "structure": {"cell": {"a": 5.342, "c": 9.04}, "sites": [["Mg", "1a", 0, 0, 0], ["Ag", "2c", "1/3", "2/3", 0], ["Ag", "2d", "1/3", "2/3", 0.5], ["Ag", "2e", 0, 0, 0.3285], ["Al", "6i", 0.5, 0, 0.2453]], "relaxed_in": "r²SCAN", "starting_structure": "a calculated one from the Alexandria database"}, "ground_state": {"method": "r²SCAN", "program": "dft", "energy_above_hull_meV_per_atom": 59, "magnetic_order": "none"}, "notes_on_the_results": {"notes": ["The free electrons' plasma energy is 4.90 eV (5.0 across c and 4.8 along c). The mean ε₁ first rises through zero at 0.54 eV, but with an ε₂ of 95 that is too damped to count as a plasmon. The lowest zero that is sharp, or has little loss, is the plasmon at 11.89 eV.", "Up to 8 eV, the mean ε₂ of the transitions between bands has a local peak of 107 at 0.7 eV. It is already over 1 at 0.3 eV, the lowest energy that is looked at, so no onset is given. A clear window, in which it stays under 1 just above the plasmon, is looked for only where the plasmon lies under 5 eV.", "At 633 nm, by axis, ε is −27 + 29i across c and 5.1 + 20i along c. Depending on the polarisation, it reflects 78% across c and 50% along c, a contrast of 28 points.", "The absorption of a small sphere of it in water has no strong, clear peak between 0.5 and 5 eV, but rises to 173 μm² per μm³ by 5 eV. The sphere's plasmon needs ε₁ near −3.5 and a small ε₂.", "From 1.74 eV to 2.32 eV, ε₁ is negative for one polarisation and positive for another, and that is the widest of several such stretches. But to count as hyperbolic it has to be larger in size than ε₂ in both, and no such range is 0.05 eV wide. Within that stretch it comes nearest at 2.16 eV, where ε is −24 + 20i across c and 13 + 26i along c."]}, "run_times": {"this_property": ["r²SCAN single point with independent-particle optics (13 atoms, 320 k-points, 141 bands, k·p interpolation between the k-points): 95 s on 4 vCPUs (AMD EPYC)."]}}